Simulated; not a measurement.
{"formula": "Sc2MgO", "space_group": "R3m", "property": "relaxed structure and formation energy", "method": {"name": "r²SCAN", "program": "dft", "known_error": "On compounds other than oxides and halides in our tests, it missed measured formation enthalpies by 0.06 eV per atom and volumes by 1.6% on average. Its competing phases and elements may have used any of our builds. Put on one zero, their energies agreed within 0.13 meV per atom in nine of ten, but about one magnetic run in fifty ended in another state."}, "notes": ["A learned potential took the relaxation's first steps, and DFT finished it. No distortion of lower symmetry was looked for, except any that an order of spins or orbitals brings, so the crystal may be unstable against one.", "The hull is built from a list of measured and predicted phases of these elements, in the same method. Most of those were relaxed by a learned potential and then loosely by DFT, which in a few left the potential's cell as it was.", "In our tests the cohesive energies of 22 transition metals missed by 0.4 eV per atom on average, and a compound carries its elements' errors in proportion.", "The states at the Fermi level are averaged over about 0.1 eV.", "A label such as Sc1 counts that element's sites, in the structure's order.", "The formation energy is relative to hcp Sc (ferromagnetic in r²SCAN, unlike the real metal; the moments lower that metal by about 40 meV per Sc atom), hcp Mg and O₂ molecules."], "caution": "Some of these results are doubtful; see the notes after them.", "structure": {"cell": {"a": 3.216, "c": 23.285}, "sites": [["Sc", "3a", 0, 0, 0], ["Sc", "3a", 0, 0, 0.2289], ["Mg", "3a", 0, 0, 0.4462], ["O", "3a", 0, 0, 0.6154]], "relaxed_in": "r²SCAN", "before_relaxation": {"source": "a calculated one from the Alexandria database", "space_group": "R3m", "cell": {"a": 3.24, "c": 23.245}, "sites": [["Sc", "3a", 0, 0, 0], ["Sc", "3a", 0, 0, 0.2288], ["Mg", "3a", 0, 0, 0.4471], ["O", "3a", 0, 0, 0.6153]]}}, "values": {"formation_energy_eV_per_atom": -1.545, "energy_above_hull_meV_per_atom": 92, "cohesive_energy_eV_per_atom": 4.7, "band_gap_eV": 0.0, "states_at_fermi_level_per_eV_per_atom": 0.49, "unenhanced_sommerfeld_coefficient_mJ_per_K2_per_mol_of_atoms": 1.16, "density_g_per_cm3": 3.11, "volume_Å3_per_atom": 17.38, "magnetic_order": "antiferromagnetic", "kind_of_order_is_decided_in_this_method": true, "net_moment_μB_per_formula_unit": 0.0, "dimensions_of_bonding": 3, "is_polar": true, "nearest_neighbours_Å": {"Sc–O": 2.21, "Mg–Mg": 3.22}, "neighbours": {"Sc1": "3 O at 2.21 Å, 9 Sc (3 at 3.06 and 6 at 3.22 Å) and 3 Mg at 3.22 Å", "Sc2": "3 O at 2.23 Å, 9 Sc (3 at 3.06 and 6 at 3.22 Å) and 3 Mg at 3.28 Å", "Mg": "6 Mg at 3.22 Å and 6 Sc (3 at 3.22 and 3 at 3.28 Å) [anticuboctahedron]", "O": "6 Sc (3 at 2.21 and 3 at 2.23 Å) [OSc₆ octahedron, angles 87 to 94°]"}, "lowest_mixture_of_other_formulas": [{"formula": "Sc3MgO", "space_group": "Pm-3m", "share_of_atoms": 0.625, "formation_energy_eV_per_atom": -1.324, "structure_is_from": "OQMD"}, {"formula": "Sc2O3", "space_group": "Ia-3", "share_of_atoms": 0.208, "formation_energy_eV_per_atom": -3.857, "structure_is_from": "the Materials Project"}, {"formula": "ScMg3", "space_group": "P6_3/mmc", "share_of_atoms": 0.167, "formation_energy_eV_per_atom": -0.033, "structure_is_from": "the Materials Project"}], "energy_above_that_mixture_meV_per_atom": 92}, "notes_on_the_results": {"notes": ["Through its 3 O, each Sc shares edges with 3 Sc, and corners with 9 Sc (Sc–O–Sc 92 to 179°). That count leaves out Mg.", "Another structure of this formula, one from Alexandria in space group R-3m, lies 32 meV per atom below the crystal. That structure has a formation energy of −1.577 eV per atom and 17.2 Å³ per atom, and is listed with 4 atoms in its primitive cell. On its own mesh of k-points, that structure's gap is zero in r²SCAN.", "DFT often gives a metal weak moments that the real one lacks, so this one's may not be real."]}, "run_times": {"relaxation_and_ground_state": ["The learned potential PET-MAD, first guess at the structure, which DFT may not use (4 atoms): 11 s on 4 vCPUs (Intel Xeon).", "r²SCAN single point, 6 runs: from 3 s (4 atoms, 578 k-points, light settings) to 12 s (4 atoms, 144 k-points, spin-polarised) on 4 vCPUs (AMD EPYC), summing to 48 s.", "r²SCAN single point, 4 runs (spin-polarised): from 34 s (8 atoms, 392 k-points, light settings) to 42 s (16 atoms, 200 k-points, light settings) on 16 vCPUs (AMD EPYC), summing to 2.5 min.", "r²SCAN relaxation (4 atoms, 675 k-points, spin-polarised, 6 steps): 19 s on 4 vCPUs (AMD EPYC).", "r²SCAN relaxation, 2 runs (4 atoms, spin-polarised): 33 s (4,096 k-points, 4 steps) and 37 s (3,267 k-points, 5 steps) on 16 vCPUs (AMD EPYC).", "r²SCAN single point with band energies (8 atoms, 2,048 k-points, bands at 165 k-points, spin-polarised): 38 s on 16 vCPUs (AMD EPYC).", "Together these used 73 vCPU-minutes."]}}